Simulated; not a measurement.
{"formula": "Y5MgIn4", "space_group": "P4/mmm", "property": "electric field gradients and quadrupole couplings", "method": {"name": "r²SCAN", "program": "dft", "known_error": "In our tests on 74 crystals, 83 quadrupole couplings of various elements lay typically 10% from the measured ones, and within 25% four times in five, though small ones can be far off."}, "notes": ["Spin–orbit coupling is left out, which can move the gradients at and beside In. In our tests it moved some heavy elements' by next to nothing, and Bi's in Bi₂Se₃ by over half."], "caution": "Some of these results are doubtful; see the notes after them.", "values": {"sites": null}, "structure": {"cell": {"a": 3.769, "c": 18.713}, "sites": [["Y", "1a", 0, 0, 0], ["Y", "2g", 0, 0, 0.1996], ["Y", "2g", 0, 0, 0.3999], ["Mg", "1d", 0.5, 0.5, 0.5], ["In", "2h", 0.5, 0.5, 0.0999], ["In", "2h", 0.5, 0.5, 0.3025]], "relaxed_in": "r²SCAN", "starting_structure": "a calculated one from the Alexandria database"}, "ground_state": {"method": "r²SCAN", "program": "dft", "energy_above_hull_meV_per_atom": 55, "magnetic_order": "none"}, "notes_on_the_results": {"notes": ["The gradients are for atoms at rest. Vzz is the tensor's principal value of largest size, in 10²¹ V/m², and η its asymmetry. C_Q is the size of eQVzz/h, for ¹¹⁵In, which has spin 9/2 and Q = +772 mb (Stone, IAEA, INDC(NDS)-0833, 2021). A site's number counts its element's sites in the structure's order. None is given as a value, since a gradient at In didn't settle.", "The gradient at In1 didn't settle, since its Vzz of about −0.13 changes by 0.05 on a coarser mesh of k-points.", "At In2, Vzz = −3.72 along c and η = 0, so ¹¹⁵In has C_Q = 69.4 MHz and its highest NQR line at 11.6 MHz.", "By Löwdin's projections, In2's p orbital along the axis of Vzz holds 0.90 electrons, and the two across it 0.79 each on average. These counts move charge from anions to cations, so they compare only between sites with like neighbours, and to about 0.03 electron. In our tests an imbalance of under 0.2 electron followed the gradient poorly.", "Vzz at other sites: Y1 −0.16, Y2 −0.40, Y3 +0.36, Mg +1.10.", "At another element's site that isn't called unsure, a coarser mesh of k-points may change the gradient by up to a quarter, or by 0.04 × 10²¹ V/m² where it is small."]}, "run_times": {"this_property": ["r²SCAN single point with electric field gradients, 2 runs (10 atoms): 8 s (864 k-points) and 13 s (1,452 k-points) on 16 vCPUs (AMD EPYC).", "r²SCAN single point (10 atoms, 507 k-points): 25 s on 4 vCPUs (AMD EPYC).", "Together these used 7.3 vCPU-minutes."]}}